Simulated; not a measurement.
{"formula": "KNaHfS3", "space_group": "C2/m", "property": "electric field gradients and quadrupole couplings", "method": {"name": "r²SCAN", "program": "dft", "known_error": "In our tests on 74 crystals, 83 quadrupole couplings of various elements lay typically 10% from the measured ones, and within 25% four times in five, though small ones can be far off."}, "notes": ["The gradients are for atoms at rest. Vzz is the tensor's principal value of largest size. A coupling is the size of eQVzz/h, for the isotope's tabulated quadrupole moment Q (Stone, IAEA, INDC(NDS)-0833, 2021). A site's number counts its element's sites in the structure's order.", "Spin–orbit coupling is left out, which can move the gradients at and beside Hf. In our tests it moved some heavy elements' by next to nothing, and Bi's in Bi₂Se₃ by over half.", "The remaining notes are on the crystal's structure and ground state.", "The gap in r²SCAN is typically 20 to 30% too narrow, by our tests."], "structure": {"cell": {"a": 6.768, "b": 11.555, "c": 7.348, "beta": 106.55}, "sites": [["K", "4g", 0, 0.3451, 0], ["Na", "2a", 0, 0, 0], ["Na", "2d", 0, 0.5, 0.5], ["Hf", "4h", 0, 0.1685, 0.5], ["S", "4i", 0.1884, 0, 0.7077], ["S", "8j", 0.2471, 0.32, 0.7014]], "relaxed_in": "r²SCAN", "starting_structure": "a calculated one from the Open Quantum Materials Database"}, "values": {"sites": {"K": {"Vzz_1e21_V_per_m2": -2.06, "asymmetry": 0.24, "isotope": "39K", "quadrupole_coupling_size_MHz": 3.01, "highest_NQR_line_MHz": 1.52}, "Na1": {"Vzz_1e21_V_per_m2": -1.47, "asymmetry": 0.09, "Vzz_axis": "towards a neighbouring S", "isotope": "23Na", "quadrupole_coupling_size_MHz": 3.69, "highest_NQR_line_MHz": 1.85}, "Na2": {"Vzz_1e21_V_per_m2": 0.55, "asymmetry": 0.22, "Vzz_axis": "at 80° to its shortest bond (to S)", "isotope": "23Na", "quadrupole_coupling_size_MHz": 1.39, "highest_NQR_line_MHz": 0.701}, "Hf": {"Vzz_1e21_V_per_m2": -2.13, "asymmetry": 0.09, "isotope": "177Hf", "quadrupole_coupling_size_MHz": 174, "highest_NQR_line_MHz": 37.2}, "S1": {"Vzz_1e21_V_per_m2": -1.48, "asymmetry": 0.8, "isotope": "33S", "quadrupole_coupling_size_MHz": 2.48, "highest_NQR_line_MHz": 1.37}, "S2": {"Vzz_1e21_V_per_m2": -1.68, "asymmetry": 0.75, "isotope": "33S", "quadrupole_coupling_size_MHz": 2.83, "highest_NQR_line_MHz": 1.54}}}, "ground_state": {"method": "r²SCAN", "program": "dft", "energy_above_hull_meV_per_atom": 10, "magnetic_order": "none"}, "run_times": {"this_property": ["r²SCAN single point with electric field gradients (12 atoms, 180 k-points): 5 s on 16 vCPUs (AMD EPYC)."]}}